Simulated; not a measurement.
{"series": "A free film of a compound in the phase tetragonal (P4₂/nmc) with (001) faces, 6 layers of cations thick, at its crystal's own lattice, with 2 × (O replaced by NH) on each face of the cell", "what_changes": "the compound", "about": "These values are gathered from the members' own records, and the series may have further members that aren't given here. A pair of members is compared in the methods that have both. The methods disagree on it if two put it in opposite orders, each by more than any stated margin, and it's otherwise too close to tell if one is within that margin. Signs are counted likewise. A percentage is null where the mean size is within the margin. Agreement between methods doesn't show that they're right.", "quantities": [{"quantity": "the mean surface energy of its two faces, against free NH3 and H2O at 0 K, in J/m²", "methods_and_checks": ["Single points, in VASP unless another code is named, on r²SCAN+rVV10 structures that the learned potential PET-MAD searched, at 0 K with static nuclei. One-shot HSE06 is HSE06's energy and levels on r²SCAN+rVV10's orbitals, without self-consistency. It hasn't been checked against measurements. A search with twice the effort, from another seed, found a lower form, by over 0.02 J/m², in 3 of 34 films with an ending or moved ions that keep their phase. The largest gain was 0.09 J/m², or 8% of their mean surface energy. The records give the forms so found, but a film with no such start may have missed as much."], "members": [{"member": "HfO2", "note": "A film that we count as having left this phase is 0.11 J/m² lower in r²SCAN+rVV10. Any faces with which it leaves its phase are passed over, so its faces needn't be those that it has at other thicknesses. The bare film that its change counts from is only metastable, 0.19 J/m² over one that has left the phase, in r²SCAN+rVV10.", "r²SCAN+rVV10": 3.144, "r²SCAN": 2.914, "PBEsol": 2.751, "LDA": 3.007, "one-shot HSE06": 2.672, "HSE06": 2.665}, {"member": "ZrO2", "note": "The bare film that its change counts from is only metastable, 0.03 J/m² over one that has left the phase, in r²SCAN+rVV10.", "r²SCAN+rVV10": 3.071, "r²SCAN": 2.861, "PBEsol": 2.634, "LDA": 2.903, "one-shot HSE06": 2.609, "HSE06": 2.613}, {"member": "Hf0.5Zr0.5O2", "note": "A film that we count as having left this phase is 0.06 J/m² lower in r²SCAN+rVV10. The bare film that its change counts from is only metastable, 0.13 J/m² over one that has left the phase, in r²SCAN+rVV10.", "r²SCAN+rVV10": 3.119, "r²SCAN": 2.898, "PBEsol": 2.749, "LDA": 3.011, "one-shot HSE06": 2.677, "HSE06": 2.679}], "agreement": {"margin": 0.02, "all methods": {"on_each_member's_sign": {"agree": 3, "disagree": 0}, "on_each_pair's_order": {"agree": 2, "disagree": 0, "too_close_to_tell": 1}}, "r²SCAN against r²SCAN+rVV10": {"on_each_member's_sign": {"agree": 3, "disagree": 0}, "on_each_pair's_order": {"agree": 2, "disagree": 0, "too_close_to_tell": 1}, "mean_difference": -0.22, "mean_absolute_difference_as_percent_of_the_mean_size": 7.1, "mean_absolute_difference_in_changes_between_members_as_percent_of_their_mean_size": 27.4}, "PBEsol against r²SCAN+rVV10": {"on_each_member's_sign": {"agree": 3, "disagree": 0}, "on_each_pair's_order": {"agree": 2, "disagree": 0, "too_close_to_tell": 1}, "mean_difference": -0.4, "mean_absolute_difference_as_percent_of_the_mean_size": 12.9, "mean_absolute_difference_in_changes_between_members_as_percent_of_their_mean_size": 91.8}, "LDA against r²SCAN+rVV10": {"on_each_member's_sign": {"agree": 3, "disagree": 0}, "on_each_pair's_order": {"agree": 2, "disagree": 0, "too_close_to_tell": 1}, "mean_difference": -0.138, "mean_absolute_difference_as_percent_of_the_mean_size": 4.4, "mean_absolute_difference_in_changes_between_members_as_percent_of_their_mean_size": 82.2}, "one-shot HSE06 against r²SCAN+rVV10": {"on_each_member's_sign": {"agree": 3, "disagree": 0}, "on_each_pair's_order": {"agree": 2, "disagree": 0, "too_close_to_tell": 1}, "mean_difference": -0.459, "mean_absolute_difference_as_percent_of_the_mean_size": 14.7, "mean_absolute_difference_in_changes_between_members_as_percent_of_their_mean_size": 41.1}, "HSE06 against r²SCAN+rVV10": {"on_each_member's_sign": {"agree": 3, "disagree": 0}, "on_each_pair's_order": {"agree": 2, "disagree": 0, "too_close_to_tell": 1}, "mean_difference": -0.459, "mean_absolute_difference_as_percent_of_the_mean_size": 14.8, "mean_absolute_difference_in_changes_between_members_as_percent_of_their_mean_size": 53.4}}}, {"quantity": "the film's energy over the compound's usual crystal, against free NH3 and H2O at 0 K, in meV per cation", "methods_and_checks": ["Single points, in VASP unless another code is named, on r²SCAN+rVV10 structures that the learned potential PET-MAD searched, at 0 K with static nuclei. One-shot HSE06 is HSE06's energy and levels on r²SCAN+rVV10's orbitals, without self-consistency. It hasn't been checked against measurements. A search with twice the effort, from another seed, found a lower form, by over 0.02 J/m², in 3 of 34 films with an ending or moved ions that keep their phase. The largest gain was 0.09 J/m², or 8% of their mean surface energy. The records give the forms so found, but a film with no such start may have missed as much."], "members": [{"member": "HfO2", "note": "A film that we count as having left this phase is 0.11 J/m² lower in r²SCAN+rVV10. Any faces with which it leaves its phase are passed over, so its faces needn't be those that it has at other thicknesses. The bare film that its change counts from is only metastable, 0.19 J/m² over one that has left the phase, in r²SCAN+rVV10.", "r²SCAN+rVV10": 959.3, "r²SCAN": 918.1, "PBEsol": 862.3, "LDA": 909.9, "one-shot HSE06": 862.2, "HSE06": 859.6}, {"member": "ZrO2", "note": "The bare film that its change counts from is only metastable, 0.03 J/m² over one that has left the phase, in r²SCAN+rVV10.", "r²SCAN+rVV10": 886.5, "r²SCAN": 849.0, "PBEsol": 786.8, "LDA": 835.1, "one-shot HSE06": 797.9, "HSE06": 797.8}, {"member": "Hf0.5Zr0.5O2", "note": "A film that we count as having left this phase is 0.06 J/m² lower in r²SCAN+rVV10. The bare film that its change counts from is only metastable, 0.13 J/m² over one that has left the phase, in r²SCAN+rVV10.", "r²SCAN+rVV10": 926.2, "r²SCAN": 886.5, "PBEsol": 839.8, "LDA": 887.3, "one-shot HSE06": 839.4, "HSE06": 838.7}], "agreement": {"margin": 3.0, "all methods": {"on_each_member's_sign": {"agree": 3, "disagree": 0}, "on_each_pair's_order": {"agree": 3, "disagree": 0}}, "r²SCAN against r²SCAN+rVV10": {"on_each_member's_sign": {"agree": 3, "disagree": 0}, "on_each_pair's_order": {"agree": 3, "disagree": 0}, "mean_difference": -39.5, "mean_absolute_difference_as_percent_of_the_mean_size": 4.3, "mean_absolute_difference_in_changes_between_members_as_percent_of_their_mean_size": 5.1}, "PBEsol against r²SCAN+rVV10": {"on_each_member's_sign": {"agree": 3, "disagree": 0}, "on_each_pair's_order": {"agree": 3, "disagree": 0}, "mean_difference": -94.4, "mean_absolute_difference_as_percent_of_the_mean_size": 10.2, "mean_absolute_difference_in_changes_between_members_as_percent_of_their_mean_size": 18.3}, "LDA against r²SCAN+rVV10": {"on_each_member's_sign": {"agree": 3, "disagree": 0}, "on_each_pair's_order": {"agree": 3, "disagree": 0}, "mean_difference": -46.6, "mean_absolute_difference_as_percent_of_the_mean_size": 5.0, "mean_absolute_difference_in_changes_between_members_as_percent_of_their_mean_size": 17.2}, "one-shot HSE06 against r²SCAN+rVV10": {"on_each_member's_sign": {"agree": 3, "disagree": 0}, "on_each_pair's_order": {"agree": 3, "disagree": 0}, "mean_difference": -90.8, "mean_absolute_difference_as_percent_of_the_mean_size": 9.8, "mean_absolute_difference_in_changes_between_members_as_percent_of_their_mean_size": 14.1}, "HSE06 against r²SCAN+rVV10": {"on_each_member's_sign": {"agree": 3, "disagree": 0}, "on_each_pair's_order": {"agree": 3, "disagree": 0}, "mean_difference": -92.0, "mean_absolute_difference_as_percent_of_the_mean_size": 10.0, "mean_absolute_difference_in_changes_between_members_as_percent_of_their_mean_size": 16.8}}}, {"quantity": "the film's gap, in eV", "methods_and_checks": ["Single points, in VASP unless another code is named, on r²SCAN+rVV10 structures that the learned potential PET-MAD searched, at 0 K with static nuclei. One-shot HSE06 is HSE06's energy and levels on r²SCAN+rVV10's orbitals, without self-consistency. The crystals' ionisation energies in HSE06, one-shot or self-consistent, against 9 from photoemission on oxides and GaN: 7% off on average (our mark is 10%), and 3 are too large in size; the changes between them are 71% off (mark 50%), and 24 of 27 go the right way. This missed our marks. A search with twice the effort, from another seed, found a lower form, by over 0.02 J/m², in 3 of 34 films with an ending or moved ions that keep their phase. The largest gain was 0.09 J/m², or 8% of their mean surface energy. The records give the forms so found, but a film with no such start may have missed as much. With hydrogen on the faces, the levels depend on which of several nearly tied arrangements is lowest. In 33 of our first 94 watered films with several forms, those within 0.1 eV of each other differed by over 0.5 eV in the vacuum's step, and by up to 1.9 eV, or 30% of an ionisation energy. One-shot gaps are wider than self-consistent ones by 10% in TiO2, 32% in CeO2, and within 5% of them in our other compounds that had both."], "members": [{"member": "HfO2", "note": "A film that we count as having left this phase is 0.11 J/m² lower in r²SCAN+rVV10. Any faces with which it leaves its phase are passed over, so its faces needn't be those that it has at other thicknesses. The bare film that its change counts from is only metastable, 0.19 J/m² over one that has left the phase, in r²SCAN+rVV10.", "r²SCAN+rVV10": 2.93, "one-shot HSE06": 3.89, "HSE06": 3.81}, {"member": "ZrO2", "note": "The bare film that its change counts from is only metastable, 0.03 J/m² over one that has left the phase, in r²SCAN+rVV10.", "r²SCAN+rVV10": 3.09, "one-shot HSE06": 4.06, "HSE06": 3.98}, {"member": "Hf0.5Zr0.5O2", "note": "A film that we count as having left this phase is 0.06 J/m² lower in r²SCAN+rVV10. The bare film that its change counts from is only metastable, 0.13 J/m² over one that has left the phase, in r²SCAN+rVV10.", "r²SCAN+rVV10": 2.79, "one-shot HSE06": 3.72, "HSE06": 3.65}], "agreement": {"margin": 0.05, "all methods": {"on_each_member's_sign": {"agree": 3, "disagree": 0}, "on_each_pair's_order": {"agree": 3, "disagree": 0}}, "one-shot HSE06 against r²SCAN+rVV10": {"on_each_member's_sign": {"agree": 3, "disagree": 0}, "on_each_pair's_order": {"agree": 3, "disagree": 0}, "mean_difference": 0.953, "mean_absolute_difference_as_percent_of_the_mean_size": 32.5, "mean_absolute_difference_in_changes_between_members_as_percent_of_their_mean_size": 13.3}, "HSE06 against r²SCAN+rVV10": {"on_each_member's_sign": {"agree": 3, "disagree": 0}, "on_each_pair's_order": {"agree": 3, "disagree": 0}, "mean_difference": 0.877, "mean_absolute_difference_as_percent_of_the_mean_size": 29.9, "mean_absolute_difference_in_changes_between_members_as_percent_of_their_mean_size": 10.0}}}, {"quantity": "the crystal's ionisation energy through the film's faces, as their mean, in eV", "methods_and_checks": ["Single points, in VASP unless another code is named, on r²SCAN+rVV10 structures that the learned potential PET-MAD searched, at 0 K with static nuclei. One-shot HSE06 is HSE06's energy and levels on r²SCAN+rVV10's orbitals, without self-consistency. The crystals' ionisation energies in HSE06, one-shot or self-consistent, against 9 from photoemission on oxides and GaN: 7% off on average (our mark is 10%), and 3 are too large in size; the changes between them are 71% off (mark 50%), and 24 of 27 go the right way. This missed our marks. A search with twice the effort, from another seed, found a lower form, by over 0.02 J/m², in 3 of 34 films with an ending or moved ions that keep their phase. The largest gain was 0.09 J/m², or 8% of their mean surface energy. The records give the forms so found, but a film with no such start may have missed as much. With hydrogen on the faces, the levels depend on which of several nearly tied arrangements is lowest. In 33 of our first 94 watered films with several forms, those within 0.1 eV of each other differed by over 0.5 eV in the vacuum's step, and by up to 1.9 eV, or 30% of an ionisation energy. One-shot gaps are wider than self-consistent ones by 10% in TiO2, 32% in CeO2, and within 5% of them in our other compounds that had both."], "members": [{"member": "HfO2", "note": "A film that we count as having left this phase is 0.11 J/m² lower in r²SCAN+rVV10. Any faces with which it leaves its phase are passed over, so its faces needn't be those that it has at other thicknesses. The bare film that its change counts from is only metastable, 0.19 J/m² over one that has left the phase, in r²SCAN+rVV10.", "r²SCAN+rVV10": 6.45, "one-shot HSE06": 7.16, "HSE06": 7.15}, {"member": "ZrO2", "note": "The bare film that its change counts from is only metastable, 0.03 J/m² over one that has left the phase, in r²SCAN+rVV10.", "r²SCAN+rVV10": 6.16, "one-shot HSE06": 6.88, "HSE06": 6.81}, {"member": "Hf0.5Zr0.5O2", "note": "A film that we count as having left this phase is 0.06 J/m² lower in r²SCAN+rVV10. The bare film that its change counts from is only metastable, 0.13 J/m² over one that has left the phase, in r²SCAN+rVV10.", "r²SCAN+rVV10": 6.4, "one-shot HSE06": 7.11, "HSE06": 7.1}], "agreement": {"margin": 0.05, "all methods": {"on_each_member's_sign": {"agree": 3, "disagree": 0}, "on_each_pair's_order": {"agree": 2, "disagree": 0, "too_close_to_tell": 1}}, "one-shot HSE06 against r²SCAN+rVV10": {"on_each_member's_sign": {"agree": 3, "disagree": 0}, "on_each_pair's_order": {"agree": 2, "disagree": 0, "too_close_to_tell": 1}, "mean_difference": 0.713, "mean_absolute_difference_as_percent_of_the_mean_size": 11.3, "mean_absolute_difference_in_changes_between_members_as_percent_of_their_mean_size": 3.4}, "HSE06 against r²SCAN+rVV10": {"on_each_member's_sign": {"agree": 3, "disagree": 0}, "on_each_pair's_order": {"agree": 2, "disagree": 0, "too_close_to_tell": 1}, "mean_difference": 0.683, "mean_absolute_difference_as_percent_of_the_mean_size": 10.8, "mean_absolute_difference_in_changes_between_members_as_percent_of_their_mean_size": 17.2}}}, {"quantity": "the energy of the change from the bare film, against free NH3 and H2O at 0 K, in eV for each (O replaced by NH)", "methods_and_checks": ["Single points, in VASP unless another code is named, on r²SCAN+rVV10 structures that the learned potential PET-MAD searched, at 0 K with static nuclei. One-shot HSE06 is HSE06's energy and levels on r²SCAN+rVV10's orbitals, without self-consistency. It hasn't been checked against measurements. A search with twice the effort, from another seed, found a lower form, by over 0.02 J/m², in 3 of 34 films with an ending or moved ions that keep their phase. The largest gain was 0.09 J/m², or 8% of their mean surface energy. The records give the forms so found, but a film with no such start may have missed as much."], "members": [{"member": "HfO2", "note": "A film that we count as having left this phase is 0.11 J/m² lower in r²SCAN+rVV10. Any faces with which it leaves its phase are passed over, so its faces needn't be those that it has at other thicknesses. The bare film that its change counts from is only metastable, 0.19 J/m² over one that has left the phase, in r²SCAN+rVV10.", "r²SCAN+rVV10": 1.087, "r²SCAN": 1.133, "PBEsol": 1.037, "LDA": 0.999, "one-shot HSE06": 1.063, "HSE06": 1.06}, {"member": "ZrO2", "note": "The bare film that its change counts from is only metastable, 0.03 J/m² over one that has left the phase, in r²SCAN+rVV10.", "r²SCAN+rVV10": 1.147, "r²SCAN": 1.191, "PBEsol": 1.032, "LDA": 0.999, "one-shot HSE06": 1.08, "HSE06": 1.081}, {"member": "Hf0.5Zr0.5O2", "note": "A film that we count as having left this phase is 0.06 J/m² lower in r²SCAN+rVV10. The bare film that its change counts from is only metastable, 0.13 J/m² over one that has left the phase, in r²SCAN+rVV10.", "r²SCAN+rVV10": 1.133, "r²SCAN": 1.177, "PBEsol": 1.083, "LDA": 1.045, "one-shot HSE06": 1.104, "HSE06": 1.104}], "agreement": {"margin": 0.03, "all methods": {"on_each_member's_sign": {"agree": 3, "disagree": 0}, "on_each_pair's_order": {"agree": 1, "disagree": 0, "too_close_to_tell": 2}}, "r²SCAN against r²SCAN+rVV10": {"on_each_member's_sign": {"agree": 3, "disagree": 0}, "on_each_pair's_order": {"agree": 2, "disagree": 0, "too_close_to_tell": 1}, "mean_difference": 0.0447, "mean_absolute_difference_as_percent_of_the_mean_size": 4.0, "mean_absolute_difference_in_changes_between_members_as_percent_of_their_mean_size": 3.3}, "PBEsol against r²SCAN+rVV10": {"on_each_member's_sign": {"agree": 3, "disagree": 0}, "on_each_pair's_order": {"agree": 1, "disagree": 0, "too_close_to_tell": 2}, "mean_difference": -0.0717, "mean_absolute_difference_as_percent_of_the_mean_size": 6.4, "mean_absolute_difference_in_changes_between_members_as_percent_of_their_mean_size": 108.3}, "LDA against r²SCAN+rVV10": {"on_each_member's_sign": {"agree": 3, "disagree": 0}, "on_each_pair's_order": {"agree": 1, "disagree": 0, "too_close_to_tell": 2}, "mean_difference": -0.108, "mean_absolute_difference_as_percent_of_the_mean_size": 9.6, "mean_absolute_difference_in_changes_between_members_as_percent_of_their_mean_size": 100.0}, "one-shot HSE06 against r²SCAN+rVV10": {"on_each_member's_sign": {"agree": 3, "disagree": 0}, "on_each_pair's_order": {"agree": 1, "disagree": 0, "too_close_to_tell": 2}, "mean_difference": -0.04, "mean_absolute_difference_as_percent_of_the_mean_size": 3.6, "mean_absolute_difference_in_changes_between_members_as_percent_of_their_mean_size": 71.7}, "HSE06 against r²SCAN+rVV10": {"on_each_member's_sign": {"agree": 3, "disagree": 0}, "on_each_pair's_order": {"agree": 1, "disagree": 0, "too_close_to_tell": 2}, "mean_difference": -0.0407, "mean_absolute_difference_as_percent_of_the_mean_size": 3.6, "mean_absolute_difference_in_changes_between_members_as_percent_of_their_mean_size": 65.0}}}, {"quantity": "the mean surface stress, in N/m", "methods_and_checks": ["Single points, in VASP unless another code is named, on r²SCAN+rVV10 structures that the learned potential PET-MAD searched, at 0 K with static nuclei. One-shot HSE06 is HSE06's energy and levels on r²SCAN+rVV10's orbitals, without self-consistency. It hasn't been checked against measurements. A search with twice the effort, from another seed, found a lower form, by over 0.02 J/m², in 3 of 34 films with an ending or moved ions that keep their phase. The largest gain was 0.09 J/m², or 8% of their mean surface energy. The records give the forms so found, but a film with no such start may have missed as much."], "members": [{"member": "HfO2", "note": "A film that we count as having left this phase is 0.11 J/m² lower in r²SCAN+rVV10. Any faces with which it leaves its phase are passed over, so its faces needn't be those that it has at other thicknesses. The bare film that its change counts from is only metastable, 0.19 J/m² over one that has left the phase, in r²SCAN+rVV10.", "r²SCAN+rVV10": 0.56}, {"member": "ZrO2", "note": "The bare film that its change counts from is only metastable, 0.03 J/m² over one that has left the phase, in r²SCAN+rVV10.", "r²SCAN+rVV10": -1.46}, {"member": "Hf0.5Zr0.5O2", "note": "A film that we count as having left this phase is 0.06 J/m² lower in r²SCAN+rVV10. The bare film that its change counts from is only metastable, 0.13 J/m² over one that has left the phase, in r²SCAN+rVV10.", "r²SCAN+rVV10": 0.41}]}]}